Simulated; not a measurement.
{"material": "amorphous SiO₂/largely crystalline HfO₂ with an oxide layer of 50% Tb and 50% Tm", "family": "dipole layers between amorphous silica and largely crystalline hafnia", "design": {"dopant": "Tb", "codopant": "Tm", "share": 50}, "added_cations_1e14_per_cm2": {"Tb": 3.63, "Tm": 3.63}, "method": "Learned potentials made this structure. NEP89 quenched the two films, and PET-MAD relaxed them, and then, with every mass set to 25 u, melted the middle of the stack at 5000 K, held it at 3200 K for 4.5 ps, cooled it to 1400 K in 9 ps and then to 100 K, and relaxed it. r²SCAN in our DFT code at 500 eV (PAW, Γ point, dipole correction) then relaxed it for up to 12 steps, towards 0.12 eV/Å. Atoms tagged 0 stayed where the potentials put them, and those tagged 2 moved as one body. The undoped stacks' and crystalline oxides' values were calculated beforehand in our DFT code, with the same PAW files. A threshold shift is the vacuum step of a blank, which is the same stack with a layer of HfO₂, less this stack's. The learned potential is poor for open 4f shells, so it melted Y in place of Tb, and only the DFT relaxation tells the two apart. There Tb is trivalent, with its 4f electrons held in the core, so their levels are left out of the gap. The learned potential is poor for open 4f shells, so it melted Lu in place of Tm, and only the DFT relaxation tells the two apart. There Tm is trivalent, with its 4f electrons held in the core, so their levels are left out of the gap.", "check_against_measurements": "This method missed its check: for six elements, differences between mean shifts were 0.32 V off, where 0.25 was allowed and predicting no change gives 0.44. That supports a large change's direction, and not its size. The other quantities are unchecked. No measured shift was compared for Tb. No measured shift was compared for Tm.", "limits": "There is no silicon channel, gate metal or fixed charge, and the layer was put at the interface by hand. The potentials have no explicit long-range electrostatics. PET-MAD's energies favour large dipoles more than r²SCAN's do, so it probably exaggerates differences between layers. The slab's free faces can set its gap. The melt's height is fixed by an assumed volume for each oxide, which the added thickness mostly repeats.", "note": "This is one small glass. Its step scatters from glass to glass by 0.6 to 1.2 V, depending on the layer, so only the mean of many is a prediction. A state's shares are as our DFT code divides it among the atoms, and another division would give other shares.", "caution": "Some of these results are doubtful; see the notes after them.", "zero_of_the_shifts": "The blank only adds HfO₂ to HfO₂, which should shift nothing, yet its vacuum step lies 0.26 ± 0.05 V from that of the stack with no layer, for an unknown cause. So the zero of these shifts is unsure by about that much, and those from the blank were mostly more negative than the measured ones.", "threshold_shift_of_all_cells_V": {"mean": -0.295, "standard_error": 0.077, "cells": 128, "mean_from_the_stack_with_no_layer": -0.03}, "r2SCAN": {"vacuum_step_hafnia_less_silica_eV": -1.508, "slab_gap_eV": 3.912, "highest_filled_state_shares": {"O": 0.91, "Si": 0.0, "Hf": 0.06, "Tb": 0.02, "Tm": 0.01}, "lowest_empty_state_shares": {"O": 0.51, "Si": 0.02, "Hf": 0.37, "Tb": 0.08, "Tm": 0.02}, "threshold_shift_V": -0.111, "largest_force_left_eV_per_angstrom": 0.417, "dopants": {"Tb": {"effective_coordination_number": 5.04, "oxygen_bond_angstrom": 2.258, "share_of_its_oxygens_on_Si": 0.6, "share_of_its_oxygens_on_Hf": 0.6}, "Tm": {"effective_coordination_number": 5.04, "oxygen_bond_angstrom": 2.205, "share_of_its_oxygens_on_Si": 0.77, "share_of_its_oxygens_on_Hf": 0.36}}, "Si_O_Si_bridges": 37, "oxygens_on_one_Si": 22, "O_O_bonds": 0}, "structure_from_the_learned_potentials": {"cell_angstrom": [10.5, 10.5, 30.0], "elements": "O O O O O O Si Si O Si Si O Si Si O O O Si O O O O O Si O Si O O O O O O Si O O Si Si Si O Si O O O O Si O O O Si O O Si Si Si O Si O O O Si O Si O O O Si O O O Si O O O Hf O Hf O O Hf O O O O O Hf Hf O O O O O O Hf O Hf O O O O Hf O O O O O O Hf Hf Hf Hf O O Hf O O O Hf Hf O O O Hf O O O Hf Hf Hf O Hf O O O Hf Hf O O Hf O O O O O Hf O Tb O Tm O Tb O O O O Tb Tm Tm O O O O Tm O Tb", "tags": "01001011010111000000111110000110010111011001010100001110001000111111111121122112221212221211211211112221111212112222212221212222212112111211211111111111111111111111", "positions_angstrom": [[6.141, 8.973, 7.764], [9.385, 3.603, 13.63], [9.391, 1.949, 9.524], [10.166, 5.298, 6.718], [1.193, 7.714, 10.193], [6.963, 2.756, 8.877], [8.361, 3.198, 9.646], [1.046, 8.12, 13.98], [1.742, 6.793, 5.946], [4.436, 10.35, 10.859], [8.683, 5.002, 7.324], [8.971, 0.375, 11.587], [10.436, 3.044, 14.778], [5.217, 10.152, 15.461], [5.403, 3.307, 6.919], [3.148, 7.397, 8.123], [1.824, 9.548, 8.447], [3.17, 6.574, 6.718], [3.683, 3.306, 8.897], [4.172, 9.455, 9.514], [8.216, 3.756, 11.245], [7.613, 2.045, 15.679], [7.034, 6.956, 13.837], [4.261, 2.834, 10.379], [3.168, 0.277, 11.853], [0.199, 6.823, 6.469], [8.494, 9.266, 7.04], [4.538, 7.1, 5.99], [6.724, 8.22, 5.469], [4.882, 1.351, 10.344], [3.244, 1.983, 14.049], [7.877, 6.436, 7.103], [0.592, 8.653, 9.034], [3.124, 2.943, 11.598], [10.077, 9.801, 9.518], [9.027, 0.394, 10.027], [0.271, 7.369, 11.45], [8.004, 3.317, 12.839], [7.638, 0.006, 9.279], [6.314, 5.557, 14.448], [4.858, 7.138, 17.025], [3.407, 5.007, 6.97], [8.854, 4.558, 8.898], [0.669, 5.972, 12.147], [5.357, 8.448, 6.408], [6.975, 4.496, 13.341], [4.016, 9.436, 6.75], [10.243, 7.484, 14.639], [8.147, 7.855, 6.258], [7.968, 3.675, 6.639], [6.979, 1.038, 6.931], [7.304, 10.127, 7.752], [3.298, 2.005, 15.682], [5.161, 5.527, 10.46], [7.444, 1.878, 13.027], [4.506, 4.257, 7.886], [0.11, 7.644, 7.871], [5.345, 5.358, 8.799], [5.375, 9.429, 11.75], [3.329, 9.028, 8.198], [9.567, 7.525, 5.49], [6.842, 2.643, 7.267], [5.322, 3.95, 10.896], [8.39, 10.299, 14.326], [1.052, 1.69, 12.514], [7.354, 1.056, 14.452], [3.883, 6.107, 11.332], [4.722, 5.849, 14.214], [9.22, 7.438, 11.091], [2.621, 1.65, 12.544], [1.362, 9.588, 14.65], [3.656, 3.45, 16.393], [10.325, 3.452, 24.529], [2.972, 8.971, 19.122], [5.401, 2.006, 18.834], [10.323, 10.143, 23.004], [5.074, 9.024, 22.716], [6.851, 5.138, 20.971], [5.094, 6.102, 20.439], [5.073, 6.302, 22.517], [5.074, 3.773, 22.707], [6.822, 3.453, 24.526], [1.15, 7.741, 19.323], [8.573, 9.028, 22.711], [4.903, 0.864, 20.294], [6.823, 4.891, 22.997], [10.326, 6.259, 24.469], [10.321, 1.009, 24.481], [10.455, 2.339, 20.31], [1.573, 9.023, 22.712], [10.361, 5.337, 20.773], [1.452, 10.482, 18.707], [1.573, 7.55, 24.101], [3.124, 10.168, 20.851], [1.485, 1.206, 20.456], [8.574, 3.778, 22.715], [4.038, 0.622, 16.122], [8.705, 0.081, 18.813], [1.899, 4.644, 18.596], [6.54, 6.268, 17.653], [5.081, 1.052, 22.52], [8.574, 6.305, 22.514], [3.32, 8.699, 24.531], [7.953, 2.731, 19.316], [3.196, 2.18, 20.223], [4.756, 9.826, 18.948], [1.636, 4.277, 16.639], [1.574, 2.304, 24.105], [3.441, 7.472, 15.829], [5.073, 7.552, 24.104], [3.377, 4.916, 20.859], [3.471, 7.306, 20.073], [10.326, 4.889, 22.998], [3.324, 6.256, 24.473], [1.578, 6.3, 22.515], [10.322, 8.7, 24.528], [3.323, 10.137, 23.003], [1.239, 10.4, 16.494], [6.823, 6.259, 24.472], [6.824, 8.701, 24.529], [8.575, 1.057, 22.52], [10.153, 9.167, 19.116], [1.575, 3.771, 22.711], [5.278, 5.021, 18.751], [3.325, 3.45, 24.528], [3.324, 4.889, 22.998], [8.573, 7.555, 24.099], [5.075, 2.305, 24.102], [3.326, 1.008, 24.472], [8.672, 1.347, 20.364], [1.57, 1.05, 22.523], [6.796, 0.123, 20.776], [2.6, 8.889, 17.016], [6.824, 10.143, 23.005], [8.53, 6.036, 20.264], [4.564, 8.835, 14.705], [10.138, 3.71, 16.3], [8.574, 2.305, 24.106], [7.771, 7.762, 17.303], [10.39, 10.245, 20.863], [6.828, 1.01, 24.48], [8.86, 7.933, 19.88], [2.107, 6.042, 16.142], [1.72, 5.962, 20.195], [6.403, 9.778, 16.462], [8.098, 3.328, 17.334], [6.326, 6.469, 11.096], [10.264, 0.196, 13.14], [1.344, 3.871, 14.501], [2.484, 5.166, 12.937], [1.884, 1.865, 16.538], [2.466, 7.306, 13.814], [5.824, 0.564, 14.288], [10.151, 9.382, 16.985], [6.877, 9.344, 18.629], [8.097, 6.094, 12.02], [5.0, 7.689, 12.721], [6.793, 5.115, 15.925], [6.336, 7.328, 19.488], [10.445, 1.445, 14.949], [0.589, 8.644, 12.484], [3.953, 3.459, 18.701], [8.215, 5.309, 18.427], [8.534, 8.521, 15.534]]}, "structure_after_r2SCAN": {"cell_angstrom": [10.5, 10.5, 30.0], "elements": "O O O O O O Si Si O Si Si O Si Si O O O Si O O O O O Si O Si O O O O O O Si O O Si Si Si O Si O O O O Si O O O Si O O Si Si Si O Si O O O Si O Si O O O Si O O O Si O O O Hf O Hf O O Hf O O O O O Hf Hf O O O O O O Hf O Hf O O O O Hf O O O O O O Hf Hf Hf Hf O O Hf O O O Hf Hf O O O Hf O O O Hf Hf Hf O Hf O O O Hf Hf O O Hf O O O O O Hf O Tb O Tm O Tb O O O O Tb Tm Tm O O O O Tm O Tb", "tags": "01001011010111000000111110000110010111011001010100001110001000111111111121122112221212221211211211112221111212112222212221212222212112111211211111111111111111111111", "positions_angstrom": [[6.141, 8.973, 7.764], [9.017, 3.714, 13.546], [9.391, 1.949, 9.524], [10.166, 5.298, 6.718], [1.208, 7.657, 10.127], [6.963, 2.756, 8.877], [8.352, 3.192, 9.63], [0.565, 7.564, 13.898], [1.742, 6.793, 5.946], [4.608, 10.259, 10.829], [8.683, 5.002, 7.324], [8.849, 0.355, 11.571], [10.116, 3.003, 14.566], [5.013, 9.631, 15.346], [5.403, 3.307, 6.919], [3.148, 7.397, 8.123], [1.824, 9.548, 8.447], [3.17, 6.574, 6.718], [3.683, 3.306, 8.897], [4.172, 9.455, 9.514], [8.074, 3.598, 11.222], [7.245, 1.471, 15.723], [6.74, 6.662, 13.984], [4.247, 2.733, 10.35], [3.379, 0.034, 11.88], [0.199, 6.823, 6.469], [8.494, 9.266, 7.04], [4.538, 7.1, 5.99], [6.724, 8.22, 5.469], [4.954, 1.289, 10.316], [3.053, 1.606, 14.037], [7.877, 6.436, 7.103], [0.592, 8.653, 9.034], [3.1, 2.688, 11.584], [10.077, 9.801, 9.518], [9.021, 0.399, 10.021], [0.268, 7.052, 11.255], [7.693, 3.121, 12.75], [7.638, 0.006, 9.279], [6.013, 5.214, 14.398], [4.706, 6.678, 17.047], [3.407, 5.007, 6.97], [8.854, 4.558, 8.898], [0.742, 5.626, 11.836], [5.357, 8.448, 6.408], [6.614, 4.257, 13.211], [4.016, 9.436, 6.75], [9.61, 6.852, 14.109], [8.147, 7.855, 6.258], [7.968, 3.675, 6.639], [6.979, 1.038, 6.931], [7.304, 10.127, 7.752], [2.927, 1.311, 15.63], [5.246, 5.45, 10.478], [7.181, 1.683, 13.075], [4.506, 4.257, 7.886], [0.11, 7.644, 7.871], [5.345, 5.358, 8.799], [5.625, 9.304, 11.593], [3.329, 9.028, 8.198], [9.567, 7.525, 5.49], [6.842, 2.643, 7.267], [5.259, 3.866, 10.895], [8.187, 9.88, 14.24], [1.064, 1.175, 12.303], [7.156, 0.641, 14.364], [3.954, 6.071, 11.32], [4.406, 5.526, 14.222], [9.21, 7.031, 10.964], [2.604, 1.319, 12.468], [0.683, 8.974, 14.718], [3.177, 2.677, 16.52], [9.896, 2.42, 24.519], [2.614, 8.043, 19.113], [5.043, 1.293, 19.081], [9.894, 9.11, 22.994], [4.644, 7.992, 22.706], [6.405, 4.14, 20.948], [4.731, 5.237, 20.413], [4.644, 5.27, 22.507], [4.645, 2.74, 22.697], [6.392, 2.421, 24.516], [0.804, 6.818, 19.256], [8.144, 7.995, 22.701], [4.471, -0.019, 20.327], [6.394, 3.859, 22.987], [9.897, 5.226, 24.459], [9.892, -0.023, 24.471], [10.026, 1.342, 20.395], [1.143, 7.99, 22.702], [9.962, 4.357, 20.766], [1.067, 9.54, 18.741], [1.143, 6.518, 24.091], [2.707, 9.168, 20.858], [1.043, 0.206, 20.488], [8.145, 2.745, 22.705], [3.866, 0.066, 16.061], [8.295, -0.899, 18.79], [1.443, 3.819, 18.587], [6.208, 5.492, 17.635], [4.652, 0.019, 22.51], [8.144, 5.272, 22.504], [2.891, 7.666, 24.521], [7.698, 1.784, 19.222], [2.709, 1.214, 20.213], [4.299, 9.078, 18.881], [1.411, 3.792, 16.589], [1.144, 1.271, 24.096], [3.353, 6.849, 15.712], [4.644, 6.519, 24.094], [2.989, 3.966, 20.8], [3.088, 6.407, 20.11], [9.896, 3.857, 22.988], [2.895, 5.223, 24.463], [1.149, 5.267, 22.505], [9.892, 7.667, 24.518], [2.894, 9.104, 22.993], [0.981, 9.506, 16.629], [6.394, 5.227, 24.462], [6.395, 7.668, 24.52], [8.145, 0.025, 22.51], [9.723, 8.162, 19.093], [1.146, 2.738, 22.701], [4.807, 4.302, 18.638], [2.896, 2.418, 24.518], [2.895, 3.856, 22.988], [8.143, 6.522, 24.089], [4.646, 1.273, 24.092], [2.897, -0.024, 24.462], [8.235, 0.358, 20.336], [1.14, 0.018, 22.513], [6.37, -0.82, 20.745], [2.396, 8.173, 16.948], [6.394, 9.11, 22.995], [8.123, 5.06, 20.31], [4.293, 8.366, 14.568], [9.896, 3.436, 16.177], [8.145, 1.272, 24.096], [7.486, 6.991, 17.287], [9.957, 9.231, 20.848], [6.399, -0.022, 24.47], [8.561, 6.911, 19.968], [2.076, 5.512, 16.4], [1.308, 5.07, 20.209], [6.179, 9.124, 16.326], [8.022, 2.582, 17.325], [6.439, 6.265, 11.211], [10.11, -0.113, 13.088], [1.106, 3.665, 14.363], [2.457, 4.854, 12.803], [1.448, 0.937, 16.226], [1.942, 6.717, 14.034], [5.656, 0.029, 14.18], [9.847, 8.474, 17.0], [6.384, 8.498, 18.535], [8.281, 5.918, 12.372], [5.132, 7.574, 12.554], [6.42, 4.577, 15.813], [6.019, 6.471, 19.558], [9.884, 1.458, 14.467], [0.474, 8.237, 12.415], [3.508, 2.659, 18.843], [7.806, 4.478, 18.417], [8.158, 8.043, 15.53]]}, "notes_on_the_results": {"known_limit": "Where our DFT code holds a lanthanide's 4f shell in the core, it uses pslibrary's PAW files with an added f projector. That projector was set by agreement with VASP, so a repeat in VASP isn't wholly independent. "}, "run_times": ["melt and quench of 2 cells with the learned potential PET-MAD, 64 runs (164 atoms): 1,967 to 5,433 s each on 4 vCPUs (AMD EPYC, Intel Xeon).", "r²SCAN relaxation in our DFT code, 128 runs (164 atoms): 155 to 978 s each on 16 vCPUs (AMD EPYC, Intel Xeon).", "HSE06 single point in our DFT code, 4 runs (164 atoms): 608 to 1,750 s each on 16 vCPUs (AMD EPYC, Intel Xeon)."]}